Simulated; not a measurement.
{"formula": "BaLa2GeN4", "space_group": "Cmcm", "property": "relaxed structure and formation energy", "method": {"name": "r²SCAN", "program": "dft", "known_error": "On compounds other than oxides and halides in our tests, it missed measured formation enthalpies by 0.06 eV per atom and volumes by 1.6% on average. Its competing phases and elements may have used any of our builds. Put on one zero, their energies agreed within 0.13 meV per atom in nine of ten, but about one magnetic run in fifty ended in another state."}, "notes": ["A learned potential took the relaxation's first steps, and DFT finished it. No distortion of lower symmetry was looked for, except any that an order of spins or orbitals brings, so the crystal may be unstable against one.", "The hull is built from a list of measured and predicted phases of these elements, in the same method. Most of those were relaxed by a learned potential and then loosely by DFT, which in a few left the potential's cell as it was.", "A label such as N1 counts that element's sites, in the structure's order.", "The formation energy is relative to bcc Ba, double hcp La, diamond Ge and N₂ molecules.", "Our list of phases has no other structure of this formula, so none was compared."], "structure": {"cell": {"a": 3.611, "b": 12.745, "c": 12.383}, "sites": [["Ba", "4c", 0, 0.0901, 0.25], ["La", "8f", 0, 0.3695, 0.0412], ["Ge", "4c", 0, 0.8145, 0.25], ["N", "4a", 0, 0, 0], ["N", "4c", 0, 0.4022, 0.25], ["N", "8f", 0, 0.2623, 0.6254]], "relaxed_in": "r²SCAN", "before_relaxation": {"source": "a calculated one from the Alexandria database", "space_group": "Cmcm", "cell": {"a": 3.646, "b": 12.793, "c": 12.386}, "sites": [["Ba", "4c", 0, 0.0896, 0.25], ["La", "8f", 0, 0.3698, 0.0414], ["Ge", "4c", 0, 0.8148, 0.25], ["N", "4a", 0, 0, 0], ["N", "4c", 0, 0.4037, 0.25], ["N", "8f", 0, 0.2618, 0.6239]]}}, "values": {"formation_energy_eV_per_atom": -1.058, "energy_above_hull_meV_per_atom": 51, "cohesive_energy_eV_per_atom": 5.17, "band_gap_eV": 0.75, "gap_is_direct": false, "least_direct_gap_eV": 0.97, "density_g_per_cm3": 6.34, "volume_Å3_per_atom": 17.81, "magnetic_order": "none", "dimensions_of_bonding": 3, "is_polar": false, "nearest_neighbours_Å": {"Ge–N": 1.83, "La–N": 2.47, "Ba–N": 3.0}, "neighbours": {"Ba": "8 N (2 at 3.00, 4 at 3.03 and 2 at 3.30 Å)", "La": "6 N at 2.47 to 2.68 Å, 2 Ge at 3.23 Å and 5 La (1 at 3.48, 2 at 3.61 and 2 at 3.69 Å) [LaN₆ octahedron, angles 73 to 101°]", "Ge": "4 N (2 at 1.83 and 2 at 2.12 Å, the nearest two 115° apart) and 4 La at 3.23 Å", "N1": "4 La at 2.51 Å and 2 Ba at 3.30 Å", "N2": "2 Ge at 2.12 Å (116° apart), 2 La at 2.62 Å and 2 Ba at 3.00 Å", "N3": "1 Ge at 1.83 Å, 3 La (1 at 2.47 and 2 at 2.68 Å) and 2 Ba at 3.03 Å"}, "shortest_distances_of_other_pairs_Å": {"Ba–Ge": 3.38, "Ba–Ba": 3.61, "Ge–Ge": 3.61}, "lowest_mixture_of_other_formulas": [{"formula": "LaN", "space_group": "I4mm", "share_of_atoms": 0.5, "formation_energy_eV_per_atom": -1.531, "structure_is_from": "our own calculations"}, {"formula": "BaGeN2", "space_group": "Cmce", "share_of_atoms": 0.5, "formation_energy_eV_per_atom": -0.687, "structure_is_by_analogy": true}], "energy_above_that_mixture_meV_per_atom": 51}, "notes_on_the_results": {"notes": ["Through its 8 N, Ba shares faces with 2 Ba, edges with 10 La and 3 Ge, and corners with 2 Ba, 4 La and 2 Ge. Through its 6 N, La shares edges with 5 Ba, 5 La and 2 Ge, and corners with 2 Ba, 3 La (La–N–La 162 to 180°) and 1 Ge. Through its 4 N, Ge shares edges with 3 Ba and 4 La, and corners with 2 Ba, 2 La and 2 Ge (Ge–N–Ge 116°).", "The LaN in the mixture lies 12 meV per atom below a measured form, which is in space group Fm-3m (COD 1537959).", "No moments survive from a start with parallel spins.", "The band gap is indirect, from the zone-boundary point k = (0.5, 0.5, 0) to the zone-boundary point k = (0, 1, 0). The least direct gap lies at the zone-boundary point k = (0, 1, 0). Here k is in the reciprocal axes of the conventional cell.", "At its size, the gap in r²SCAN is typically 20 to 40% too narrow, by our tests, and can be under half the real one."]}, "run_times": {"relaxation_and_ground_state": ["The learned potential PET-MAD, first guess at the structure, which DFT may not use (16 atoms): 12 s on 4 vCPUs (AMD EPYC).", "r²SCAN single point, 3 runs (16 atoms): from 22 s (180 k-points) to 31 s (192 k-points) on 4 vCPUs (AMD EPYC), summing to 79 s.", "r²SCAN relaxation (16 atoms, 80 k-points, 6 steps): 16 s on 16 vCPUs (AMD EPYC).", "r²SCAN single point with band energies (16 atoms, 80 k-points, bands at 118 k-points): 14 s on 16 vCPUs (AMD EPYC).", "r²SCAN single point with band energies, 2 runs (16 atoms, 80 k-points): 19 s (bands at 28 k-points) and 19 s (bands at 10 k-points) on 4 vCPUs (AMD EPYC).", "Together these used 17 vCPU-minutes."]}}